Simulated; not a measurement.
{"material": "amorphous Al₀.₈Ga₀.₂O₁.₅ on 4H-SiC", "family": "amorphous insulators on GaN and silicon carbide", "design": {"channel": "4H-SiC", "host": "Al", "guest": "Ga", "share": 0.2, "nitrogen": 0}, "what": "one periodic stack of amorphous Al₀.₈Ga₀.₂O₁.₅ and 4H-SiC(0001), with two interfaces", "formula": "Al37Ga9C120H24O81Si120", "method": "Quenched from the melt with the learned potential PET-MAD, and partly relaxed in r²SCAN with the channel's inner planes held. The barriers use this stack's line-up, HSE06 edges for the channel, and dielectric-dependent PBE0 edges for the vibrating glass. The channel is two mirrored halves, whose backs are capped with hydrogen and face each other across a gap.", "check_against_measurements": {"summary": "Barriers for holes were compared with 18 photoemission values from three groups, mostly of simple oxides on GaN. A change of insulator within one group's values was 0.63 eV off, against 1.03 eV for predicting no change, but among the metal oxides alone it was hardly better than predicting no change. Barriers for electrons failed the same check (1.6 eV off, no better than no change), and oxynitrides, the interface's own dipole and the other properties are unchecked.", "properties": {"barrier for holes": {"bar": "missed, with an error in a change of 0.63 eV, where 0.5 was allowed and predicting no change gives 1.03", "least_change_taken_as_resolved": "0.65 eV"}}, "failed": {"barrier for electrons": "an error in a change of 1.63 eV, against a bar of 0.50 and 1.60 for predicting no change"}}, "known_limit": "Against 12 measured cases on GaN and SiC, ten of this method's conduction edges were within about 0.8 eV, as often high as low. MgO's was about 3 eV too low, and that of an oxide of Al and Ti 1.5 eV too high. So a change in the barrier for electrons between insulators was no better than predicting none.", "caveats": ["By our own rule, a cell is partly crystallised if its cations' strongest Bragg peak is over half a perfect crystal's. Glassy ones have 0.15 to 0.4 of it, and some lie between.", "The hybrid's gaps of these glasses can miss those of real films by about 2 eV either way. Silica's is 9.9 eV against a measured 8.9 (Afanas'ev and Stesmans, 2000), and MgO's barriers on GaN are 2.3 eV for holes and 0.1 for electrons, against a measured 1.2 and 2.8 (Supardan and colleagues, 2019)."], "against_photoemission": "This very pair wasn't compared. In the check's Al₂O₃ on 4H-SiC, the insulator's conduction edge over the channel's valence edge is 0.82 eV below one group's measured value, and the barrier for holes is 0.71 eV above one group's measured value. This design may miss by another amount.", "quench_ps": 13.8, "partly_crystallised": false, "strongest_bragg_peak_of_the_cations": 0.254, "barriers_ev": {"electrons": 0.066, "holes": 3.399}, "r2scan_gap_at_one_k_point_ev": 2.592, "largest_force_left_ev_angstrom": 0.019, "structure_from_learned_potential": {"lattice_angstrom": [[9.228, 5.328, 0.0], [-9.228, 5.328, 0.0], [0.0, 0.0, 44.662]], "sites_fractional": [["Si", 0.9975, 0.5033, 0.6146], ["Si", 0.1682, 0.841, 0.6135], ["Si", 0.9989, 0.0051, 0.6128], ["Si", 0.17, 0.339, 0.6118], ["Si", 0.3305, 0.6696, 0.614], ["Si", 0.331, 0.1704, 0.6139], ["Si", 0.4989, 0.5098, 0.6143], ["Si", 0.6672, 0.8399, 0.6139], ["Si", 0.5004, 0.0087, 0.6143], ["Si", 0.6707, 0.3453, 0.6154], ["Si", 0.8367, 0.6735, 0.6127], ["Si", 0.834, 0.1739, 0.6138], ["C", 0.1644, 0.6717, 0.6004], ["C", 0.3335, 0.0056, 0.5993], ["C", 0.1656, 0.1696, 0.599], ["C", 0.3338, 0.5054, 0.5983], ["C", 0.4999, 0.8388, 0.6006], ["C", 0.499, 0.3392, 0.6014], ["C", 0.6682, 0.6727, 0.6], ["C", 0.833, 0.0058, 0.5998], ["C", 0.6684, 0.1749, 0.6004], ["C", 0.8354, 0.507, 0.599], ["C", 0.0017, 0.8403, 0.5993], ["C", 0.0012, 0.3385, 0.5998], ["Si", 0.1659, 0.6674, 0.5577], ["Si", 0.3334, 0.0009, 0.5573], ["Si", 0.1666, 0.1668, 0.5569], ["Si", 0.3336, 0.5009, 0.5569], ["Si", 0.4999, 0.8342, 0.5579], ["Si", 0.4999, 0.3343, 0.5581], ["Si", 0.6665, 0.6673, 0.5574], ["Si", 0.833, 0.0009, 0.5573], ["Si", 0.6669, 0.1683, 0.5578], ["Si", 0.8337, 0.501, 0.5573], ["Si", 0.0004, 0.8344, 0.557], ["Si", 1.0, 0.3344, 0.5573], ["C", 0.1667, 0.5, 0.5432], ["C", 0.3333, 0.8333, 0.5432], ["C", 0.1667, 1.0, 0.5432], ["C", 0.3333, 0.3333, 0.5432], ["C", 0.5, 0.6667, 0.5432], ["C", 0.5, 0.1667, 0.5432], ["C", 0.6667, 0.5, 0.5432], ["C", 0.8333, 0.8333, 0.5432], ["C", 0.6667, 1.0, 0.5432], ["C", 0.8333, 0.3333, 0.5432], ["C", 0.0, 0.6667, 0.5432], ["C", 0.0, 0.1667, 0.5432], ["Si", 0.1667, 0.5, 0.5008], ["Si", 0.3333, 0.8333, 0.5008], ["Si", 0.1667, 1.0, 0.5008], ["Si", 0.3333, 0.3333, 0.5008], ["Si", 0.5, 0.6667, 0.5008], ["Si", 0.5, 0.1667, 0.5008], ["Si", 0.6667, 0.5, 0.5008], ["Si", 0.8333, 0.8333, 0.5008], ["Si", 0.6667, 1.0, 0.5008], ["Si", 0.8333, 0.3333, 0.5008], ["Si", 0.0, 0.6667, 0.5008], ["Si", 0.0, 0.1667, 0.5008], ["C", 0.1667, 0.6667, 0.4867], ["C", 0.3333, 0.0, 0.4867], ["C", 0.1667, 0.1667, 0.4867], ["C", 0.3333, 0.5, 0.4867], ["C", 0.5, 0.8333, 0.4867], ["C", 0.5, 0.3333, 0.4867], ["C", 0.6667, 0.6667, 0.4867], ["C", 0.8333, 0.0, 0.4867], ["C", 0.6667, 0.1667, 0.4867], ["C", 0.8333, 0.5, 0.4867], ["C", 0.0, 0.8333, 0.4867], ["C", 0.0, 0.3333, 0.4867], ["Si", 0.1667, 0.6667, 0.4444], ["Si", 0.3333, 0.0, 0.4444], ["Si", 0.1667, 0.1667, 0.4444], ["Si", 0.3333, 0.5, 0.4444], ["Si", 0.5, 0.8333, 0.4444], ["Si", 0.5, 0.3333, 0.4444], ["Si", 0.6667, 0.6667, 0.4444], ["Si", 0.8333, 0.0, 0.4444], ["Si", 0.6667, 0.1667, 0.4444], ["Si", 0.8333, 0.5, 0.4444], ["Si", 0.0, 0.8333, 0.4444], ["Si", 0.0, 0.3333, 0.4444], ["C", 1.0, 0.5, 0.4305], ["C", 0.1667, 0.8333, 0.4305], ["C", 0.0, 0.0, 0.4305], ["C", 0.1667, 0.3333, 0.4305], ["C", 0.3333, 0.6667, 0.4305], ["C", 0.3333, 0.1667, 0.4305], ["C", 0.5, 0.5, 0.4305], ["C", 0.6667, 0.8333, 0.4305], ["C", 0.5, 1.0, 0.4305], ["C", 0.6667, 0.3333, 0.4305], ["C", 0.8333, 0.6667, 0.4305], ["C", 0.8333, 0.1667, 0.4305], ["Si", 1.0, 0.5, 0.3881], ["Si", 0.1667, 0.8333, 0.3881], ["Si", 0.0, 0.0, 0.3881], ["Si", 0.1667, 0.3333, 0.3881], ["Si", 0.3333, 0.6667, 0.3881], ["Si", 0.3333, 0.1667, 0.3881], ["Si", 0.5, 0.5, 0.3881], ["Si", 0.6667, 0.8333, 0.3881], ["Si", 0.5, 1.0, 0.3881], ["Si", 0.6667, 0.3333, 0.3881], ["Si", 0.8333, 0.6667, 0.3881], ["Si", 0.8333, 0.1667, 0.3881], ["C", 0.1667, 0.6667, 0.374], ["C", 0.3333, 0.0, 0.374], ["C", 0.1667, 0.1667, 0.374], ["C", 0.3333, 0.5, 0.374], ["C", 0.5, 0.8333, 0.374], ["C", 0.5, 0.3333, 0.374], ["C", 0.6667, 0.6667, 0.374], ["C", 0.8333, 0.0, 0.374], ["C", 0.6667, 0.1667, 0.374], ["C", 0.8333, 0.5, 0.374], ["C", 0.0, 0.8333, 0.374], ["C", 0.0, 0.3333, 0.374], ["H", 0.1667, 0.6667, 0.35], ["H", 0.3333, 0.0, 0.35], ["H", 0.1667, 0.1667, 0.35], ["H", 0.3333, 0.5, 0.35], ["H", 0.5, 0.8333, 0.35], ["H", 0.5, 0.3333, 0.35], ["H", 0.6667, 0.6667, 0.35], ["H", 0.8333, 0.0, 0.35], ["H", 0.6667, 0.1667, 0.35], ["H", 0.8333, 0.5, 0.35], ["H", 0.0, 0.8333, 0.35], ["H", 0.0, 0.3333, 0.35], ["Si", 0.002, 0.5023, 0.0006], ["Si", 0.1758, 0.8392, 0.9992], ["Si", 0.0048, 0.0015, 0.0005], ["Si", 0.1587, 0.3254, 0.9988], ["Si", 0.3304, 0.6672, 0.9992], ["Si", 0.3339, 0.1679, 0.9998], ["Si", 0.4946, 0.4952, 0.0], ["Si", 0.6668, 0.8289, 0.0017], ["Si", 0.5048, 0.0007, 0.0013], ["Si", 0.6717, 0.3366, 0.9986], ["Si", 0.8329, 0.6665, 0.9986], ["Si", 0.8316, 0.1627, 0.9996], ["C", 0.1676, 0.6691, 0.0141], ["C", 0.3384, 0.0025, 0.0145], ["C", 0.1676, 0.167, 0.0151], ["C", 0.3275, 0.4975, 0.0128], ["C", 0.5, 0.8304, 0.0143], ["C", 0.5028, 0.3332, 0.0135], ["C", 0.6664, 0.663, 0.0138], ["C", 0.8343, 0.9982, 0.0143], ["C", 0.6693, 0.1685, 0.0136], ["C", 0.8357, 0.5035, 0.0137], ["C", 0.0023, 0.8321, 0.0124], ["C", 0.9962, 0.3317, 0.0136], ["Si", 0.1669, 0.6673, 0.0563], ["Si", 0.3341, 0.0005, 0.0565], ["Si", 0.167, 0.1671, 0.0565], ["Si", 0.3317, 0.4992, 0.0557], ["Si", 0.4995, 0.8323, 0.0566], ["Si", 0.5005, 0.3331, 0.0559], ["Si", 0.6669, 0.6657, 0.0564], ["Si", 0.8338, 0.0002, 0.0565], ["Si", 0.6673, 0.1675, 0.0562], ["Si", 0.8336, 0.501, 0.0561], ["Si", 0.0005, 0.8327, 0.0558], ["Si", 0.9992, 0.3328, 0.0561], ["C", 0.1667, 0.5, 0.0703], ["C", 0.3333, 0.8333, 0.0703], ["C", 0.1667, 1.0, 0.0703], ["C", 0.3333, 0.3333, 0.0703], ["C", 0.5, 0.6667, 0.0703], ["C", 0.5, 0.1667, 0.0703], ["C", 0.6667, 0.5, 0.0703], ["C", 0.8333, 0.8333, 0.0703], ["C", 0.6667, 1.0, 0.0703], ["C", 0.8333, 0.3333, 0.0703], ["C", 0.0, 0.6667, 0.0703], ["C", 0.0, 0.1667, 0.0703], ["Si", 0.1667, 0.5, 0.1128], ["Si", 0.3333, 0.8333, 0.1128], ["Si", 0.1667, 1.0, 0.1128], ["Si", 0.3333, 0.3333, 0.1128], ["Si", 0.5, 0.6667, 0.1128], ["Si", 0.5, 0.1667, 0.1128], ["Si", 0.6667, 0.5, 0.1128], ["Si", 0.8333, 0.8333, 0.1128], ["Si", 0.6667, 1.0, 0.1128], ["Si", 0.8333, 0.3333, 0.1128], ["Si", 0.0, 0.6667, 0.1128], ["Si", 0.0, 0.1667, 0.1128], ["C", 0.1667, 0.6667, 0.1269], ["C", 0.3333, 0.0, 0.1269], ["C", 0.1667, 0.1667, 0.1269], ["C", 0.3333, 0.5, 0.1269], ["C", 0.5, 0.8333, 0.1269], ["C", 0.5, 0.3333, 0.1269], ["C", 0.6667, 0.6667, 0.1269], ["C", 0.8333, 0.0, 0.1269], ["C", 0.6667, 0.1667, 0.1269], ["C", 0.8333, 0.5, 0.1269], ["C", 0.0, 0.8333, 0.1269], ["C", 0.0, 0.3333, 0.1269], ["Si", 0.1667, 0.6667, 0.1691], ["Si", 0.3333, 0.0, 0.1691], ["Si", 0.1667, 0.1667, 0.1691], ["Si", 0.3333, 0.5, 0.1691], ["Si", 0.5, 0.8333, 0.1691], ["Si", 0.5, 0.3333, 0.1691], ["Si", 0.6667, 0.6667, 0.1691], ["Si", 0.8333, 0.0, 0.1691], ["Si", 0.6667, 0.1667, 0.1691], ["Si", 0.8333, 0.5, 0.1691], ["Si", 0.0, 0.8333, 0.1691], ["Si", 0.0, 0.3333, 0.1691], ["C", 1.0, 0.5, 0.1831], ["C", 0.1667, 0.8333, 0.1831], ["C", 0.0, 0.0, 0.1831], ["C", 0.1667, 0.3333, 0.1831], ["C", 0.3333, 0.6667, 0.1831], ["C", 0.3333, 0.1667, 0.1831], ["C", 0.5, 0.5, 0.1831], ["C", 0.6667, 0.8333, 0.1831], ["C", 0.5, 1.0, 0.1831], ["C", 0.6667, 0.3333, 0.1831], ["C", 0.8333, 0.6667, 0.1831], ["C", 0.8333, 0.1667, 0.1831], ["Si", 1.0, 0.5, 0.2255], ["Si", 0.1667, 0.8333, 0.2255], ["Si", 0.0, 0.0, 0.2255], ["Si", 0.1667, 0.3333, 0.2255], ["Si", 0.3333, 0.6667, 0.2255], ["Si", 0.3333, 0.1667, 0.2255], ["Si", 0.5, 0.5, 0.2255], ["Si", 0.6667, 0.8333, 0.2255], ["Si", 0.5, 1.0, 0.2255], ["Si", 0.6667, 0.3333, 0.2255], ["Si", 0.8333, 0.6667, 0.2255], ["Si", 0.8333, 0.1667, 0.2255], ["C", 0.1667, 0.6667, 0.2396], ["C", 0.3333, 0.0, 0.2396], ["C", 0.1667, 0.1667, 0.2396], ["C", 0.3333, 0.5, 0.2396], ["C", 0.5, 0.8333, 0.2396], ["C", 0.5, 0.3333, 0.2396], ["C", 0.6667, 0.6667, 0.2396], ["C", 0.8333, 0.0, 0.2396], ["C", 0.6667, 0.1667, 0.2396], ["C", 0.8333, 0.5, 0.2396], ["C", 0.0, 0.8333, 0.2396], ["C", 0.0, 0.3333, 0.2396], ["H", 0.1667, 0.6667, 0.2636], ["H", 0.3333, 0.0, 0.2636], ["H", 0.1667, 0.1667, 0.2636], ["H", 0.3333, 0.5, 0.2636], ["H", 0.5, 0.8333, 0.2636], ["H", 0.5, 0.3333, 0.2636], ["H", 0.6667, 0.6667, 0.2636], ["H", 0.8333, 0.0, 0.2636], ["H", 0.6667, 0.1667, 0.2636], ["H", 0.8333, 0.5, 0.2636], ["H", 0.0, 0.8333, 0.2636], ["H", 0.0, 0.3333, 0.2636], ["Al", 0.421, 0.5038, 0.9304], ["O", 0.5234, 0.2487, 0.7038], ["O", 0.1467, 0.0273, 0.6975], ["O", 0.071, 0.8785, 0.9155], ["O", 0.3157, 0.6804, 0.9623], ["O", 0.6447, 0.2014, 0.7502], ["Ga", 0.9856, 0.6927, 0.7374], ["Al", 0.3166, 0.5172, 0.6722], ["O", 0.2533, 0.7425, 0.9115], ["Al", 0.1067, 0.7615, 0.8943], ["Al", 0.6348, 0.691, 0.6778], ["O", 0.6664, 0.6456, 0.79], ["O", 0.2897, 0.8447, 0.8061], ["Ga", 0.9744, 0.1697, 0.7727], ["O", 0.2081, 0.8656, 0.9627], ["O", 0.1264, 0.1886, 0.7476], ["O", 0.8527, 0.3822, 0.7018], ["Al", 0.6581, 0.6761, 0.8802], ["Al", 0.9566, 0.1971, 0.8668], ["O", 0.822, 0.1336, 0.9621], ["Al", 0.4629, 0.9345, 0.8196], ["O", 0.1503, 0.4646, 0.6951], ["Al", 0.8335, 0.5007, 0.9415], ["Al", 0.7056, 0.9276, 0.8415], ["Al", 0.2014, 0.0267, 0.9393], ["Ga", 0.5433, 0.4996, 0.8186], ["O", 0.8297, 0.7619, 0.8951], ["Ga", 0.0118, 0.8479, 0.6738], ["O", 0.9709, 0.35, 0.7598], ["O", 0.1442, 0.3399, 0.8624], ["O", 0.9991, 0.0073, 0.651], ["Al", 0.7067, 0.9212, 0.7295], ["O", 0.8038, 0.3575, 0.8552], ["O", 0.4885, 0.9645, 0.86], ["O", 0.8301, 0.9624, 0.9228], ["Al", 0.6545, 0.5126, 0.7649], ["O", 0.1839, 0.3363, 0.6486], ["Al", 0.6708, 0.9729, 0.9433], ["O", 0.17, 0.8601, 0.651], ["O", 0.132, 0.5434, 0.8124], ["O", 0.0909, 0.9187, 0.8115], ["O", 0.9972, 0.1866, 0.6924], ["O", 0.3158, 0.068, 0.7654], ["O", 0.5224, 0.9906, 0.9646], ["O", 0.493, 0.5389, 0.6505], ["O", 0.1154, 0.6846, 0.7632], ["O", 0.9852, 0.5616, 0.9132], ["Al", 0.1878, 0.3145, 0.9007], ["Al", 0.4466, 0.6057, 0.7382], ["Al", 0.7562, 0.7639, 0.9356], ["O", 0.2647, 0.5127, 0.7517], ["Ga", 0.2433, 0.4943, 0.8369], ["O", 0.5563, 0.1229, 0.8132], ["Al", 0.999, 0.9996, 0.8244], ["O", 0.3086, 0.3365, 0.6968], ["Al", 0.6553, 0.1904, 0.849], ["O", 0.9766, 0.4831, 0.6511], ["O", 0.3074, 0.6751, 0.8565], ["O", 0.5759, 0.7768, 0.7521], ["O", 0.8219, 0.6603, 0.9594], ["O", 0.5824, 0.877, 0.8102], ["O", 0.4649, 0.6344, 0.6991], ["O", 0.3576, 0.0279, 0.9181], ["O", 0.0142, 0.0067, 0.964], ["Al", 0.9707, 0.9532, 0.8985], ["O", 0.8106, 0.8812, 0.8193], ["O", 0.3209, 0.1624, 0.9642], ["Al", 0.5471, 0.3739, 0.8872], ["O", 0.8108, 0.9937, 0.7627], ["O", 0.8531, 0.6867, 0.6498], ["O", 0.8423, 0.1751, 0.6511], ["O", 0.4921, 0.0216, 0.6501], ["Al", 0.4426, 0.798, 0.8827], ["O", 0.5119, 0.2121, 0.8691], ["Al", 0.8191, 0.3552, 0.7407], ["O", 0.4835, 0.491, 0.9643], ["Al", 0.1608, 0.1785, 0.6729], ["O", 0.5729, 0.3739, 0.7925], ["O", 0.9622, 0.6847, 0.6976], ["O", 0.3715, 0.4806, 0.8139], ["Ga", 0.17, 0.7215, 0.8373], ["O", 0.72, 0.457, 0.9055], ["O", 0.1234, 0.3, 0.9631], ["Al", 0.8131, 0.026, 0.6766], ["O", 0.315, 0.6504, 0.6495], ["O", 0.2205, 0.8907, 0.8653], ["O", 0.6893, 0.3762, 0.6506], ["O", 0.583, 0.6479, 0.9164], ["O", 0.701, 0.3554, 0.9628], ["O", 0.7725, 0.1078, 0.8529], ["Al", 0.8705, 0.4968, 0.8798], ["O", 0.7773, 0.8615, 0.7002], ["Al", 0.3691, 0.8841, 0.9394], ["Al", 0.176, 0.8849, 0.7822], ["Ga", 0.3408, 0.0115, 0.6723], ["O", 0.6838, 0.8498, 0.6511], ["O", 0.3907, 0.3676, 0.9025], ["O", 0.3825, 0.9683, 0.7088], ["Ga", 0.5064, 0.1873, 0.7787], ["O", 0.9829, 0.2421, 0.9061], ["O", 0.5982, 0.7894, 0.8666], ["O", 0.5116, 0.4781, 0.7407], ["Al", 0.5028, 0.3964, 0.7037], ["O", 0.0558, 0.8802, 0.7513], ["O", 0.9766, 0.0348, 0.8634], ["O", 0.2518, 0.4879, 0.9194], ["O", 0.526, 0.8928, 0.9165], ["O", 0.6898, 0.0463, 0.7061], ["O", 0.3068, 0.1565, 0.6511], ["Al", 0.8134, 0.5148, 0.6759], ["O", 0.0214, 0.1659, 0.8107], ["O", 0.67, 0.5493, 0.6918], ["O", 0.1296, 0.131, 0.9158], ["O", 0.006, 0.6518, 0.8613], ["O", 0.6687, 0.8242, 0.9644], ["O", 0.8132, 0.5184, 0.7512], ["Al", 0.3804, 0.032, 0.8796], ["Al", 0.6907, 0.8286, 0.7866], ["Al", 0.9735, 0.3478, 0.6773], ["O", 0.0054, 0.5142, 0.9634], ["Al", 0.5601, 0.1115, 0.7133], ["O", 0.6043, 0.5178, 0.8583], ["Al", 0.1592, 0.5769, 0.9355], ["Al", 0.9858, 0.145, 0.9416], ["Ga", 0.1661, 0.3467, 0.7233], ["Al", 0.1298, 0.531, 0.7729], ["Al", 0.178, 0.0545, 0.7371]]}, "structure_after_r2scan": {"lattice_angstrom": [[9.228, 5.328, 0.0], [-9.228, 5.328, 0.0], [0.0, 0.0, 44.662]], "sites_fractional": [["Si", 0.9966, 0.4996, 0.6145], ["Si", 0.1674, 0.8372, 0.6134], ["Si", 0.9977, 0.0017, 0.6127], ["Si", 0.1696, 0.3356, 0.6118], ["Si", 0.3298, 0.6661, 0.6142], ["Si", 0.3303, 0.1666, 0.6137], ["Si", 0.4983, 0.5057, 0.6138], ["Si", 0.6661, 0.8359, 0.6138], ["Si", 0.4995, 0.0051, 0.6145], ["Si", 0.6695, 0.341, 0.6152], ["Si", 0.8353, 0.6701, 0.6126], ["Si", 0.8335, 0.1702, 0.6138], ["C", 0.1638, 0.6684, 0.6005], ["C", 0.3329, 0.0023, 0.5993], ["C", 0.1648, 0.1665, 0.5991], ["C", 0.3331, 0.5023, 0.5984], ["C", 0.499, 0.8357, 0.6008], ["C", 0.4983, 0.3357, 0.6013], ["C", 0.6675, 0.6696, 0.5998], ["C", 0.832, 0.0025, 0.5998], ["C", 0.6678, 0.1714, 0.6005], ["C", 0.8346, 0.504, 0.5991], ["C", 0.0007, 0.8371, 0.5994], ["C", 0.0009, 0.3355, 0.5999], ["Si", 0.1658, 0.6668, 0.5577], ["Si", 0.3333, 0.0003, 0.5573], ["Si", 0.1663, 0.1663, 0.5569], ["Si", 0.3334, 0.5004, 0.5569], ["Si", 0.4998, 0.8336, 0.5579], ["Si", 0.4996, 0.3336, 0.558], ["Si", 0.6665, 0.6668, 0.5573], ["Si", 0.8329, 0.0004, 0.5572], ["Si", 0.6669, 0.1676, 0.5579], ["Si", 0.8337, 0.5006, 0.5573], ["Si", 0.0003, 0.8339, 0.557], ["Si", 0.9999, 0.3339, 0.5574], ["C", 0.1667, 0.5, 0.5432], ["C", 0.3333, 0.8333, 0.5432], ["C", 0.1667, 1.0, 0.5432], ["C", 0.3333, 0.3333, 0.5432], ["C", 0.5, 0.6667, 0.5432], ["C", 0.5, 0.1667, 0.5432], ["C", 0.6667, 0.5, 0.5432], ["C", 0.8333, 0.8333, 0.5432], ["C", 0.6667, 1.0, 0.5432], ["C", 0.8333, 0.3333, 0.5432], ["C", 0.0, 0.6667, 0.5432], ["C", 0.0, 0.1667, 0.5432], ["Si", 0.1667, 0.5, 0.5008], ["Si", 0.3333, 0.8333, 0.5008], ["Si", 0.1667, 1.0, 0.5008], ["Si", 0.3333, 0.3333, 0.5008], ["Si", 0.5, 0.6667, 0.5008], ["Si", 0.5, 0.1667, 0.5008], ["Si", 0.6667, 0.5, 0.5008], ["Si", 0.8333, 0.8333, 0.5008], ["Si", 0.6667, 1.0, 0.5008], ["Si", 0.8333, 0.3333, 0.5008], ["Si", 0.0, 0.6667, 0.5008], ["Si", 0.0, 0.1667, 0.5008], ["C", 0.1667, 0.6667, 0.4867], ["C", 0.3333, 0.0, 0.4867], ["C", 0.1667, 0.1667, 0.4867], ["C", 0.3333, 0.5, 0.4867], ["C", 0.5, 0.8333, 0.4867], ["C", 0.5, 0.3333, 0.4867], ["C", 0.6667, 0.6667, 0.4867], ["C", 0.8333, 0.0, 0.4867], ["C", 0.6667, 0.1667, 0.4867], ["C", 0.8333, 0.5, 0.4867], ["C", 0.0, 0.8333, 0.4867], ["C", 0.0, 0.3333, 0.4867], ["Si", 0.1667, 0.6667, 0.4444], ["Si", 0.3333, 0.0, 0.4444], ["Si", 0.1667, 0.1667, 0.4444], ["Si", 0.3333, 0.5, 0.4444], ["Si", 0.5, 0.8333, 0.4444], ["Si", 0.5, 0.3333, 0.4444], ["Si", 0.6667, 0.6667, 0.4444], ["Si", 0.8333, 0.0, 0.4444], ["Si", 0.6667, 0.1667, 0.4444], ["Si", 0.8333, 0.5, 0.4444], ["Si", 0.0, 0.8333, 0.4444], ["Si", 0.0, 0.3333, 0.4444], ["C", 1.0, 0.5, 0.4305], ["C", 0.1667, 0.8333, 0.4305], ["C", 0.0, 0.0, 0.4305], ["C", 0.1667, 0.3333, 0.4305], ["C", 0.3333, 0.6667, 0.4305], ["C", 0.3333, 0.1667, 0.4305], ["C", 0.5, 0.5, 0.4305], ["C", 0.6667, 0.8333, 0.4305], ["C", 0.5, 1.0, 0.4305], ["C", 0.6667, 0.3333, 0.4305], ["C", 0.8333, 0.6667, 0.4305], ["C", 0.8333, 0.1667, 0.4305], ["Si", 1.0, 0.5, 0.3881], ["Si", 0.1667, 0.8333, 0.3881], ["Si", 0.0, 0.0, 0.3881], ["Si", 0.1667, 0.3333, 0.3881], ["Si", 0.3333, 0.6667, 0.3881], ["Si", 0.3333, 0.1667, 0.3881], ["Si", 0.5, 0.5, 0.3881], ["Si", 0.6667, 0.8333, 0.3881], ["Si", 0.5, 1.0, 0.3881], ["Si", 0.6667, 0.3333, 0.3881], ["Si", 0.8333, 0.6667, 0.3881], ["Si", 0.8333, 0.1667, 0.3881], ["C", 0.1667, 0.6667, 0.374], ["C", 0.3333, 0.0, 0.374], ["C", 0.1667, 0.1667, 0.374], ["C", 0.3333, 0.5, 0.374], ["C", 0.5, 0.8333, 0.374], ["C", 0.5, 0.3333, 0.374], ["C", 0.6667, 0.6667, 0.374], ["C", 0.8333, 0.0, 0.374], ["C", 0.6667, 0.1667, 0.374], ["C", 0.8333, 0.5, 0.374], ["C", 0.0, 0.8333, 0.374], ["C", 0.0, 0.3333, 0.374], ["H", 0.1667, 0.6667, 0.35], ["H", 0.3333, 0.0, 0.35], ["H", 0.1667, 0.1667, 0.35], ["H", 0.3333, 0.5, 0.35], ["H", 0.5, 0.8333, 0.35], ["H", 0.5, 0.3333, 0.35], ["H", 0.6667, 0.6667, 0.35], ["H", 0.8333, 0.0, 0.35], ["H", 0.6667, 0.1667, 0.35], ["H", 0.8333, 0.5, 0.35], ["H", 0.0, 0.8333, 0.35], ["H", 0.0, 0.3333, 0.35], ["Si", 0.0015, 0.4993, 0.0007], ["Si", 0.1747, 0.8361, 0.9994], ["Si", 0.0037, 0.9981, 0.0006], ["Si", 0.1576, 0.3221, 0.9988], ["Si", 0.3302, 0.6644, 0.9995], ["Si", 0.3329, 0.1646, 0.9996], ["Si", 0.494, 0.4923, 0.0001], ["Si", 0.6658, 0.8258, 0.0018], ["Si", 0.5037, 0.9976, 0.0011], ["Si", 0.6708, 0.3334, 0.9986], ["Si", 0.832, 0.6633, 0.9988], ["Si", 0.8304, 0.1593, 0.9995], ["C", 0.167, 0.6664, 0.0142], ["C", 0.3378, 0.0, 0.0144], ["C", 0.1671, 0.1643, 0.015], ["C", 0.3271, 0.4949, 0.0127], ["C", 0.4995, 0.8282, 0.0143], ["C", 0.5018, 0.3303, 0.0133], ["C", 0.6655, 0.6602, 0.0138], ["C", 0.8335, 0.9954, 0.0143], ["C", 0.6682, 0.1655, 0.0134], ["C", 0.8351, 0.5006, 0.0137], ["C", 0.0014, 0.8293, 0.0125], ["C", 0.9955, 0.329, 0.0135], ["Si", 0.1667, 0.6669, 0.0563], ["Si", 0.3342, 0.0002, 0.0564], ["Si", 0.1669, 0.1667, 0.0564], ["Si", 0.3314, 0.4986, 0.0557], ["Si", 0.4994, 0.8319, 0.0565], ["Si", 0.5003, 0.3324, 0.0558], ["Si", 0.6667, 0.6652, 0.0563], ["Si", 0.8337, 0.9997, 0.0564], ["Si", 0.667, 0.1669, 0.0561], ["Si", 0.8335, 0.5006, 0.0561], ["Si", 0.0003, 0.8322, 0.0558], ["Si", 0.9988, 0.3322, 0.0561], ["C", 0.1667, 0.5, 0.0703], ["C", 0.3333, 0.8333, 0.0703], ["C", 0.1667, 1.0, 0.0703], ["C", 0.3333, 0.3333, 0.0703], ["C", 0.5, 0.6667, 0.0703], ["C", 0.5, 0.1667, 0.0703], ["C", 0.6667, 0.5, 0.0703], ["C", 0.8333, 0.8333, 0.0703], ["C", 0.6667, 1.0, 0.0703], ["C", 0.8333, 0.3333, 0.0703], ["C", 0.0, 0.6667, 0.0703], ["C", 0.0, 0.1667, 0.0703], ["Si", 0.1667, 0.5, 0.1128], ["Si", 0.3333, 0.8333, 0.1128], ["Si", 0.1667, 1.0, 0.1128], ["Si", 0.3333, 0.3333, 0.1128], ["Si", 0.5, 0.6667, 0.1128], ["Si", 0.5, 0.1667, 0.1128], ["Si", 0.6667, 0.5, 0.1128], ["Si", 0.8333, 0.8333, 0.1128], ["Si", 0.6667, 1.0, 0.1128], ["Si", 0.8333, 0.3333, 0.1128], ["Si", 0.0, 0.6667, 0.1128], ["Si", 0.0, 0.1667, 0.1128], ["C", 0.1667, 0.6667, 0.1269], ["C", 0.3333, 0.0, 0.1269], ["C", 0.1667, 0.1667, 0.1269], ["C", 0.3333, 0.5, 0.1269], ["C", 0.5, 0.8333, 0.1269], ["C", 0.5, 0.3333, 0.1269], ["C", 0.6667, 0.6667, 0.1269], ["C", 0.8333, 0.0, 0.1269], ["C", 0.6667, 0.1667, 0.1269], ["C", 0.8333, 0.5, 0.1269], ["C", 0.0, 0.8333, 0.1269], ["C", 0.0, 0.3333, 0.1269], ["Si", 0.1667, 0.6667, 0.1691], ["Si", 0.3333, 0.0, 0.1691], ["Si", 0.1667, 0.1667, 0.1691], ["Si", 0.3333, 0.5, 0.1691], ["Si", 0.5, 0.8333, 0.1691], ["Si", 0.5, 0.3333, 0.1691], ["Si", 0.6667, 0.6667, 0.1691], ["Si", 0.8333, 0.0, 0.1691], ["Si", 0.6667, 0.1667, 0.1691], ["Si", 0.8333, 0.5, 0.1691], ["Si", 0.0, 0.8333, 0.1691], ["Si", 0.0, 0.3333, 0.1691], ["C", 1.0, 0.5, 0.1831], ["C", 0.1667, 0.8333, 0.1831], ["C", 0.0, 0.0, 0.1831], ["C", 0.1667, 0.3333, 0.1831], ["C", 0.3333, 0.6667, 0.1831], ["C", 0.3333, 0.1667, 0.1831], ["C", 0.5, 0.5, 0.1831], ["C", 0.6667, 0.8333, 0.1831], ["C", 0.5, 1.0, 0.1831], ["C", 0.6667, 0.3333, 0.1831], ["C", 0.8333, 0.6667, 0.1831], ["C", 0.8333, 0.1667, 0.1831], ["Si", 1.0, 0.5, 0.2255], ["Si", 0.1667, 0.8333, 0.2255], ["Si", 0.0, 0.0, 0.2255], ["Si", 0.1667, 0.3333, 0.2255], ["Si", 0.3333, 0.6667, 0.2255], ["Si", 0.3333, 0.1667, 0.2255], ["Si", 0.5, 0.5, 0.2255], ["Si", 0.6667, 0.8333, 0.2255], ["Si", 0.5, 1.0, 0.2255], ["Si", 0.6667, 0.3333, 0.2255], ["Si", 0.8333, 0.6667, 0.2255], ["Si", 0.8333, 0.1667, 0.2255], ["C", 0.1667, 0.6667, 0.2396], ["C", 0.3333, 0.0, 0.2396], ["C", 0.1667, 0.1667, 0.2396], ["C", 0.3333, 0.5, 0.2396], ["C", 0.5, 0.8333, 0.2396], ["C", 0.5, 0.3333, 0.2396], ["C", 0.6667, 0.6667, 0.2396], ["C", 0.8333, 0.0, 0.2396], ["C", 0.6667, 0.1667, 0.2396], ["C", 0.8333, 0.5, 0.2396], ["C", 0.0, 0.8333, 0.2396], ["C", 0.0, 0.3333, 0.2396], ["H", 0.1667, 0.6667, 0.2636], ["H", 0.3333, 0.0, 0.2636], ["H", 0.1667, 0.1667, 0.2636], ["H", 0.3333, 0.5, 0.2636], ["H", 0.5, 0.8333, 0.2636], ["H", 0.5, 0.3333, 0.2636], ["H", 0.6667, 0.6667, 0.2636], ["H", 0.8333, 0.0, 0.2636], ["H", 0.6667, 0.1667, 0.2636], ["H", 0.8333, 0.5, 0.2636], ["H", 0.0, 0.8333, 0.2636], ["H", 0.0, 0.3333, 0.2636], ["Al", 0.4207, 0.492, 0.9302], ["O", 0.5215, 0.2345, 0.7032], ["O", 0.1477, 0.0162, 0.6971], ["O", 0.0723, 0.8693, 0.915], ["O", 0.3156, 0.6769, 0.9625], ["O", 0.6447, 0.1874, 0.7495], ["Ga", 0.9873, 0.6779, 0.7368], ["Al", 0.3178, 0.5115, 0.6719], ["O", 0.2494, 0.7304, 0.9119], ["Al", 0.1041, 0.7483, 0.8942], ["Al", 0.6373, 0.6793, 0.6769], ["O", 0.6671, 0.6318, 0.7894], ["O", 0.2891, 0.8291, 0.8058], ["Ga", 0.9766, 0.1548, 0.7723], ["O", 0.2073, 0.8605, 0.9628], ["O", 0.1283, 0.1749, 0.7472], ["O", 0.8529, 0.37, 0.7016], ["Al", 0.6588, 0.6626, 0.8801], ["Al", 0.9555, 0.1831, 0.8668], ["O", 0.8199, 0.1265, 0.9619], ["Al", 0.4625, 0.9201, 0.8192], ["O", 0.1513, 0.456, 0.695], ["Al", 0.8327, 0.4949, 0.9416], ["Al", 0.7054, 0.9135, 0.841], ["Al", 0.203, 0.0177, 0.9392], ["Ga", 0.5451, 0.4859, 0.8181], ["O", 0.8291, 0.7506, 0.8954], ["Ga", 0.0086, 0.8376, 0.6737], ["O", 0.972, 0.3351, 0.7592], ["O", 0.1431, 0.3258, 0.8623], ["O", 0.9959, 0.0028, 0.6512], ["Al", 0.7098, 0.9083, 0.7288], ["O", 0.8, 0.3428, 0.8556], ["O", 0.4883, 0.9509, 0.8597], ["O", 0.8283, 0.9521, 0.9227], ["Al", 0.6548, 0.4984, 0.7643], ["O", 0.1839, 0.331, 0.6487], ["Al", 0.6686, 0.9656, 0.9432], ["O", 0.1673, 0.8533, 0.6509], ["O", 0.1327, 0.528, 0.8122], ["O", 0.0888, 0.9023, 0.8111], ["O", 0.0004, 0.1789, 0.6927], ["O", 0.3155, 0.0525, 0.7652], ["O", 0.5204, 0.9838, 0.9644], ["O", 0.4935, 0.5323, 0.6502], ["O", 0.1142, 0.6683, 0.763], ["O", 0.9813, 0.5517, 0.913], ["Al", 0.1861, 0.3033, 0.9009], ["Al", 0.4473, 0.5927, 0.7377], ["Al", 0.7521, 0.7552, 0.9357], ["O", 0.2657, 0.4991, 0.7513], ["Ga", 0.2435, 0.4804, 0.837], ["O", 0.5567, 0.1088, 0.8127], ["Al", 0.9987, 0.9847, 0.8244], ["O", 0.3093, 0.3257, 0.6966], ["Al", 0.6536, 0.1754, 0.8488], ["O", 0.9737, 0.4773, 0.6513], ["O", 0.3072, 0.6602, 0.857], ["O", 0.5788, 0.7637, 0.7515], ["O", 0.8202, 0.6547, 0.9594], ["O", 0.582, 0.8626, 0.8097], ["O", 0.4672, 0.6244, 0.6988], ["O", 0.3572, 0.0167, 0.9179], ["O", 0.0117, 0.0009, 0.9641], ["Al", 0.9696, 0.9419, 0.8989], ["O", 0.8105, 0.8672, 0.819], ["O", 0.3193, 0.1561, 0.9639], ["Al", 0.545, 0.3589, 0.8871], ["O", 0.8129, 0.9792, 0.7623], ["O", 0.8489, 0.6812, 0.65], ["O", 0.8461, 0.1695, 0.6511], ["O", 0.4905, 0.0162, 0.6503], ["Al", 0.4451, 0.7858, 0.8824], ["O", 0.5091, 0.1973, 0.8687], ["Al", 0.8197, 0.3409, 0.7403], ["O", 0.4831, 0.486, 0.9644], ["Al", 0.1621, 0.1706, 0.6725], ["O", 0.572, 0.3593, 0.7918], ["O", 0.963, 0.6733, 0.6971], ["O", 0.3723, 0.4651, 0.8145], ["Ga", 0.1698, 0.7063, 0.8373], ["O", 0.717, 0.4444, 0.9054], ["O", 0.1202, 0.2941, 0.9632], ["Al", 0.8192, 0.0159, 0.6755], ["O", 0.3147, 0.6448, 0.6496], ["O", 0.2204, 0.8753, 0.8652], ["O", 0.6877, 0.3685, 0.6505], ["O", 0.5812, 0.6368, 0.916], ["O", 0.701, 0.3506, 0.9628], ["O", 0.772, 0.0936, 0.8525], ["Al", 0.8677, 0.4835, 0.8799], ["O", 0.783, 0.8506, 0.6996], ["Al", 0.3662, 0.8717, 0.9397], ["Al", 0.1754, 0.8695, 0.782], ["Ga", 0.338, 0.0028, 0.6725], ["O", 0.6845, 0.8429, 0.6511], ["O", 0.3897, 0.3555, 0.9024], ["O", 0.3816, 0.9549, 0.7085], ["Ga", 0.5063, 0.1725, 0.7782], ["O", 0.9815, 0.2305, 0.9059], ["O", 0.5983, 0.7753, 0.8661], ["O", 0.5121, 0.4651, 0.7402], ["Al", 0.503, 0.3839, 0.7031], ["O", 0.0574, 0.8657, 0.7508], ["O", 0.9763, 0.0215, 0.8634], ["O", 0.2517, 0.4776, 0.9195], ["O", 0.5241, 0.8816, 0.9163], ["O", 0.6906, 0.0326, 0.7056], ["O", 0.3045, 0.1493, 0.6508], ["Al", 0.8158, 0.5048, 0.6753], ["O", 0.0222, 0.1508, 0.8104], ["O", 0.6705, 0.5372, 0.6917], ["O", 0.1287, 0.1209, 0.9158], ["O", 0.0051, 0.6362, 0.861], ["O", 0.6664, 0.8179, 0.9644], ["O", 0.8137, 0.5038, 0.7509], ["Al", 0.3791, 0.0177, 0.8796], ["Al", 0.6916, 0.8149, 0.7861], ["Al", 0.9753, 0.3401, 0.6769], ["O", 0.006, 0.5107, 0.9634], ["Al", 0.5602, 0.0974, 0.7123], ["O", 0.6038, 0.5037, 0.8581], ["Al", 0.1598, 0.5675, 0.936], ["Al", 0.9846, 0.1366, 0.9419], ["Ga", 0.1642, 0.3328, 0.7226], ["Al", 0.1308, 0.5157, 0.7726], ["Al", 0.1789, 0.0404, 0.7368]]}, "definitions": "The barrier for holes is the channel's valence edge less the insulator's, and that for electrons is the insulator's conduction edge less the channel's. By our own rule, the glass's valence edge passes over one filled level for every 20 anions, which in oxides usually puts it 0.2 to 0.7 eV under the highest, and with nitrogen can put it further. Its conduction edge passes over up to as many empty levels that are spread over fewer than ten atoms.", "run_times": ["r²SCAN and HSE06 on the channel's crystal (8 atoms): 8 s on 16 vCPUs (Intel Xeon).", "melt, quench and vibrations of the glass with PET-MAD, 6 runs (125 atoms): 2,874 to 4,564 s each on 4 vCPUs (AMD EPYC).", "r²SCAN relaxation of the glass in the DFT code, 6 runs (125 atoms): 117 to 201 s each on 16 vCPUs (AMD EPYC).", "levels of the glass in the DFT code, once with HSE06 and twice with dielectric-dependent PBE0, 6 runs (125 atoms): 174 to 413 s each on 16 vCPUs (AMD EPYC, Intel Xeon).", "melt and quench of the insulator on the channel with PET-MAD, 10 runs (295 atoms): 849 to 2,560 s each on 16 vCPUs (AMD EPYC, Intel Xeon).", "r²SCAN relaxation of the stack in the DFT code, 10 runs (391 atoms): 155 to 551 s each on 16 vCPUs (AMD EPYC, Intel Xeon)."]}